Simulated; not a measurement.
{"formula": "Cs2MnTe2", "space_group": "Ibam", "property": "magnetic ordering temperature, exchange couplings and magnons", "method": {"name": "r²SCAN linear response, with a classical Monte Carlo", "program": "The DFT code and UppASD 6.0.2", "known_error": "On insulators it came within a fifth of the measured ordering temperature for 10 of 16 in our first test, but within a quarter for only 3 of 11 in a second, where it gave 0.5 to 5 times the measured one."}, "notes": ["The spins are turned slightly, with all the electrons free to relax, and the energy is mapped on E = −Σ J e·e over pairs of unit vectors, so a positive J favours parallel spins.", "The response is on a k-mesh of 48 points, with 112 empty bands and a smearing of 0.05 eV.", "The Curie–Weiss temperature is much rougher than an ordering temperature, and can have the wrong sign where couplings compete.", "A coupling's neighbours are the number of such pairs that an atom of its first site has, on average.", "With the same couplings, quantum spins S would have mean-field and Curie–Weiss temperatures (S + 1)/S times as large as these classical ones.", "For Cr, Mn, Fe and Ni, r²SCAN's couplings are about 1.1 to 1.7 times too strong (judging by Alaei et al., arXiv:2504.15764). Classical spins order too low, which partly hides that in the temperature.", "The values leave out spin–orbit coupling.", "The remaining notes are on the crystal's structure and ground state.", "Without a U, the gap in r²SCAN+rVV10 of a compound with moments on an open d shell can be several times too narrow.", "With spin–orbit coupling a gap in r²SCAN+rVV10 is usually too narrow, so it needn't be nearer the real one than the gap without.", "r²SCAN+rVV10 can choose the wrong magnetic order, or give one to a crystal that really has none."], "caution": "Some of these results are doubtful; see the notes after them.", "values": {"neel_temperature_K": null, "mean_field_temperature_K": 382, "curie_weiss_temperature_K": -400, "model_keeps_the_order": true, "magnon_bandwidth_meV": 39, "fastest_magnon_speed_km_per_s": 21, "mean_spins_with_what_they_induce_μB": {"Mn": 4.89}, "chief_couplings": [{"pair": "Mn–Mn", "distance_Å": 3.54, "neighbours": 2, "spins": "opposed", "J_meV": -50.4}, {"pair": "Mn–Mn", "distance_Å": 7.09, "neighbours": 2, "spins": "parallel", "J_meV": -1.1}, {"pair": "Mn–Mn", "distance_Å": 10.63, "neighbours": 2, "spins": "opposed", "J_meV": -0.11}, {"pair": "Mn–Mn", "distance_Å": 10.63, "neighbours": 4, "spins": "parallel", "J_meV": -0.02}]}, "structure": {"cell": {"a": 7.918, "b": 15.237, "c": 7.089}, "sites": [["Cs", "8j", 0.1684, 0.3541, 0], ["Mn", "4a", 0, 0, 0.25], ["Te", "8j", 0.1826, 0.1002, 0]], "relaxed_in": "r²SCAN+rVV10", "starting_structure": "a measured one from the Crystallography Open Database"}, "ground_state": {"method": "r²SCAN+rVV10", "program": "dft", "energy_above_hull_meV_per_atom": 0, "magnetic_order": "antiferromagnetic"}, "notes_on_the_results": {"notes": ["In this calculation it is an insulator.", "All of one atom's couplings add up to: Mn +98.7 meV. In such a sum each counts as positive where it favours this order. The model fades them out between 7 and 14 Å, and each sum is of the faded ones, though the chief couplings are given whole. In the model, parallel spins lie 101 meV per spin above this order, with the structure held.", "This order isn't quite stable in the model, but cooling it in UppASD finds nothing that is lower by a thousandth of its energy.", "In a classical Monte Carlo (UppASD) it orders at 8.5 K, against 382 K in mean field. Its couplings of over a twentieth of the strongest join the spins only into chains. The Monte Carlo's figure then rests on what little holds the order together, and on the shape of the sample that was simulated, so it isn't given as a value. Whether and where the real crystal orders would also depend on quantum fluctuations and on the anisotropy, which is left out.", "The magnons are from linear spin-wave theory without anisotropy. The long waves' speed in the slowest direction couldn't be settled."]}, "run_times": {"this_property": ["r²SCAN single point (10 atoms, 32 k-points, spin-polarised, light settings): 23 s on 4 vCPUs (AMD EPYC).", "r²SCAN single point with exchange couplings (10 atoms, 48 k-points, spin-polarised): 94 s on 16 vCPUs (AMD EPYC).", "UppASD, classical Heisenberg Monte Carlo temperature scan with the model's ground state and spin waves (2 spins and 48 couplings per cell, supercells of some thousands of spins): 40 s on 16 vCPUs (AMD EPYC).", "Together these used 37 vCPU-minutes."]}}